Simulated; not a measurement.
{"formula": "Cu3Ge", "space_group": "Fm-3m", "property": "relaxed structure and formation energy", "method": {"name": "r²SCAN", "program": "dft", "known_error": "On alloys and other crystals with few anions or none in our tests, it missed measured formation enthalpies by 0.05 eV per atom and volumes by 1.5% on average. Its competing phases and elements may have used any of our builds. Put on one zero, their energies agreed within 0.13 meV per atom in nine of ten, but about one magnetic run in fifty ended in another state."}, "notes": ["A learned potential took the relaxation's first steps, and DFT finished it. No distortion of lower symmetry was looked for, except any that an order of spins or orbitals brings, so the crystal may be unstable against one.", "The hull is built from a list of measured and predicted phases of these elements, in the same method. Most of those were relaxed by a learned potential and then loosely by DFT, which in a few left the potential's cell as it was.", "In our tests the cohesive energies of 22 transition metals missed by 0.4 eV per atom on average, and a compound carries its elements' errors in proportion.", "The states at the Fermi level are averaged over about 0.1 eV.", "A label such as Cu1 counts that element's sites, in the structure's order.", "The formation energy is relative to fcc Cu and diamond Ge."], "caution": "Some of these results are doubtful; see the notes after them.", "values": {"formation_energy_eV_per_atom": 0.066, "energy_above_hull_meV_per_atom": 66, "cohesive_energy_eV_per_atom": 3.82, "band_gap_eV": 0.0, "states_at_fermi_level_per_eV_per_atom": 0.22, "unenhanced_sommerfeld_coefficient_mJ_per_K2_per_mol_of_atoms": 0.52, "density_g_per_cm3": 8.78, "volume_Å3_per_atom": 12.45, "magnetic_order": "none", "dimensions_of_bonding": 3, "is_polar": false, "nearest_neighbours_Å": {"Cu–Cu": 2.53, "Cu–Ge": 2.53}, "neighbours": {"Cu1": "8 Cu at 2.53 Å and 6 Ge at 2.92 Å", "Cu2": "4 Ge at 2.53 Å and 10 Cu (4 at 2.53 and 6 at 2.92 Å)", "Ge": "14 Cu (8 at 2.53 and 6 at 2.92 Å)"}, "lowest_mixture_of_other_formulas": [{"formula": "Cu", "share_of_atoms": 0.75}, {"formula": "Ge", "share_of_atoms": 0.25}], "energy_above_that_mixture_meV_per_atom": 66}, "structure": {"cell": {"a": 5.841}, "sites": [["Cu", "4a", 0, 0, 0], ["Cu", "8c", 0.25, 0.25, 0.25], ["Ge", "4b", 0.5, 0.5, 0.5]], "relaxed_in": "r²SCAN", "before_relaxation": {"source": "a calculated one from the Alexandria database", "space_group": "Fm-3m", "cell": {"a": 5.926}, "sites": [["Cu", "4a", 0, 0, 0], ["Cu", "8c", 0.25, 0.25, 0.25], ["Ge", "4b", 0.5, 0.5, 0.5]]}}, "notes_on_the_results": {"notes": ["In a separate calculation of its elastic constants at 0 K, a strain lowered the structure's energy, so it came out mechanically unstable. These values are for it undistorted.", "Another structure of this formula, one from the Materials Project in space group Pmmn, lies 51 meV per atom below the crystal. That structure has a formation energy of 0.015 eV per atom and 12.4 Å³ per atom, and is listed with 8 atoms in its primitive cell. On its own mesh of k-points, that structure's gap is zero in r²SCAN. The Materials Project or the COD lists a sample in that space group.", "No lower state came from starting with parallel spins."]}, "run_times": {"relaxation_and_ground_state": ["The learned potential PET-MAD, first guess at the structure, which DFT may not use (4 atoms): 9 s on 4 vCPUs (Intel Xeon).", "r²SCAN single point, 4 runs (4 atoms): from 5 s (9×9×9 k-mesh, light settings) to 10 s (6×6×6 k-mesh, spin-polarised) on 4 vCPUs (Intel Xeon), summing to 27 s.", "r²SCAN relaxation, 2 runs (4 atoms): 5 s (9×9×9 k-mesh, 5 steps) and 16 s (16×16×16 k-mesh, 4 steps) on 4 vCPUs (Intel Xeon).", "r²SCAN single point with band energies (4 atoms, 1,024 k-points, bands at 145 k-points): 8 s on 4 vCPUs (Intel Xeon).", "Together these used 4.3 vCPU-minutes."]}}